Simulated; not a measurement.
{"formula": "Sc3CoIn2", "space_group": "P4/mmm", "property": "surface energy and work function", "of": {"face": "(1 0 0)", "termination": "half a plane of Sc, with CoIn2 at 1.64 Å beneath it as cut"}, "method": {"name": "r²SCAN on a slab", "program": "dft", "known_error": "In our r²SCAN tests on four faces of Fe and Ni, work functions were 0.25 to 1.0 eV too low, and Fe's mean surface energy matched measurement; other magnets' are untested."}, "notes": ["The slab was started in the crystal's magnetic order, and no other was tried at the face.", "The surface stress is rough: in our test on one face of a metal, it went from 0.8 to 1.9 N/m with the mesh and the thickness.", "The moments are sizes, for each element's outermost atoms, however deep those lie. Each is within a sphere whose radius is about 0.4 of its atom's shortest bond, so a change in that bond at the face changes the value by that alone.", "The cut leaves half of one plane on each side, and a face that ends in a whole plane can have very different values.", "The cut breaks 21.8 Sc–In (3.09 to 3.10 Å), 10.9 Sc–Co (2.76 Å), 10.9 Sc–Sc (2.98 to 3.29 Å) and 5.4 In–In (3.29 Å) bonds per nm², for the two new faces together.", "The slab is bare and stoichiometric. A learned potential (PET-OMat) chose its cut and starting positions, from which r²SCAN relaxed it, with its middle held. A reconstruction may have been missed, and no other thickness was tried.", "The remaining notes are on the crystal's structure and ground state.", "r²SCAN puts the magnetic metals Cr, Fe and Co too low in energy beside many of their compounds, so one that has been made can seem unstable, most of all where that element is among its competing phases.", "r²SCAN can give a metal moments that are too large, or that the real one lacks, and can choose the wrong order."], "values": {"surface_energy_J_per_m2": 1.61, "work_function_eV": 3.14, "tensile_surface_stress_averaged_over_directions_N_per_m": 1.2, "outer_atoms_move_out_from_slab_middle_A": {"Sc": -0.25}, "moment_within_spheres_of_topmost_atoms_μB": {"Sc": {"least": 0.1, "greatest": 0.5}, "Co": 0.93}, "their_moment_within_spheres_in_the_crystal_μB": {"Sc": 0.19, "Co": 1.6}}, "structure": {"cell": {"a": 3.292, "c": 11.169}, "sites": [["Sc", "1a", 0, 0, 0], ["Sc", "2g", 0, 0, 0.3664], ["Co", "1d", 0.5, 0.5, 0.5], ["In", "2h", 0.5, 0.5, 0.183]], "relaxed_in": "r²SCAN", "starting_structure": "a guess, made by putting other elements into another crystal's structure, and relaxing or resizing it with learned potentials", "slab": {"atoms": 48, "thickness_A": 13.2, "surface_cell": {"a": 3.29, "b": 22.34, "gamma": 90.0}}}, "ground_state": {"method": "r²SCAN", "program": "dft", "energy_above_hull_meV_per_atom": 1, "magnetic_order": "ferrimagnetic"}, "notes_on_the_results": {"notes": ["Another cut of this face gives 1.61 J/m², as the mean of its two sides."]}, "run_times": {"this_property": ["The learned potential PET-OMat, first guess at the structure, which DFT may not use (12 atoms): 9 s on 4 vCPUs (AMD EPYC).", "The learned potential PET-OMat, screening and relaxations of candidate slabs, 3 runs (at most 96 atoms): from 37 s (1 face) to 4.5 min (13 faces) on 16 vCPUs, summing to 6.0 min.", "r²SCAN relaxation in a fixed cell, 4 runs (spin-polarised, cell with vacuum): from 76 s (12 atoms, 121 k-points, 4 steps) to 31 min (48 atoms, 22 k-points, 6 steps) on 16 vCPUs, summing to 46 min.", "r²SCAN single point, 7 runs (spin-polarised): from 42 s (12 atoms, 867 k-points) to 11 min (48 atoms, 51 k-points, cell with vacuum) on 16 vCPUs (Intel Xeon), summing to 37 min.", "Together these used 24 vCPU-hours.", "These runs were for 4 cuts of its faces together."]}}